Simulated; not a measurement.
{"formula": "KPdPu2S4", "space_group": "Cmcm", "property": "band gap", "method": {"name": "HSE06, without phonons or spin–orbit coupling", "program": "dft"}, "notes": ["HSE06 exaggerates a metal's splitting of the spins, and can make a half-metal of one that really has no such gap, or no moments.", "The calculation keeps the crystal's symmetry, so it could miss a gap that needs orbitals or charges to order, or atoms to pair.", "Spin–orbit coupling, which is left out, can open a gap in a partly filled 4d or 5d shell.", "The remaining notes are on the crystal's structure and ground state.", "A partly filled 5f shell has several states in r²SCAN, and a calculation can end in one that is up to 0.1 eV per atom above the lowest, with another gap and another ranking of the magnetic orders. In our tests, r²SCAN's volumes for metals with moments on plutonium ran from 6% too small to 10% too large.", "The ground state's moments on plutonium are the spins alone, without the orbital moments that spin–orbit coupling brings. The real moments on plutonium, and their order, may be quite different, and in many such metals they vanish.", "DFT can miss strong correlation in the 5f bands of plutonium, so the real states at the Fermi level may be quite different.", "r²SCAN can give a metal moments that are too large, or that the real one lacks, and can choose the wrong order."], "caution": "Some of these results are doubtful; see the notes after them.", "values": {"band_gap_eV": 0.0, "gap_of_one_spin_eV": 2.19}, "structure": {"cell": {"a": 4.009, "b": 13.787, "c": 13.875}, "sites": [["K", "4c", 0, 0.1121, 0.25], ["Pd", "4c", 0, 0.8409, 0.25], ["Pu", "8f", 0, 0.3668, 0.0647], ["S", "4a", 0, 0, 0], ["S", "4c", 0, 0.4371, 0.25], ["S", "8f", 0, 0.2646, 0.6067]], "relaxed_in": "r²SCAN", "starting_structure": "a calculated one from the Alexandria database"}, "ground_state": {"method": "r²SCAN", "program": "dft", "energy_above_hull_meV_per_atom": 34, "band_gap_eV": 0.0, "band_gap_with_spin_orbit_eV": 0.0, "magnetic_order": "ferrimagnetic"}, "notes_on_the_results": {"notes": ["It is a half-metal in HSE06: the minority spin has a gap of 2.19 eV, with the Fermi level about 0.2 eV above the gap's lower edge.", "In r²SCAN it isn't a half-metal.", "The remaining notes are on the crystal's structure and ground state.", "Spin–orbit coupling takes the ground state's density of states at the Fermi level from 0.60 to 0.79 per eV per atom. So large a change may come from a sharp peak, and is then unreliable."], "on_the_method": {"known_error": "In our tests HSE06 and r²SCAN disagreed on which magnets are half-metals, as on Co₂MnSi and Co₂FeSi, and we have no test of one spin's gap against measurement."}}, "run_times": {"this_property": ["HSE06 single point with band energies (16 atoms, 40 k-points, bands at 9 k-points, spin-polarised): 27 min on 16 vCPUs (AMD EPYC).", "HSE06 single point with band energies (16 atoms, 40 k-points, bands at 9 k-points, spin-polarised): 9.3 min on 32 vCPUs (Intel Xeon).", "PBEsol+U single point, 3 runs (16 atoms, 12 k-points, spin-polarised): 26 s to 4.1 min each on 4 vCPUs (Intel Xeon), summing to 5.6 min.", "PBEsol+U search for the lowest filling of the orbitals (16 atoms, 12 k-points, spin-polarised, light settings): 2.6 min on 4 vCPUs (Intel Xeon).", "Together these used 13 vCPU-hours."]}}